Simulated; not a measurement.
{"formula": "BaV2O5(SeO3)", "space_group": "Pnma", "property": "relaxed structure and ground state", "method": {"name": "vdW-DF3-opt2", "program": "VASP 6.6.1", "in_general": "The crystal is relaxed with density functional theory in VASP, a plane-wave PAW code, using vdW-DF3-opt2, a nonlocal van der Waals functional, with spin. DFT starts from a learned potential's guess (PET-MAD or PET-OMat) where that lies near the starting structure, and from the starting structure too where the guess goes far. A few collinear magnetic orders are tried wherever a moment survives, and the relaxation keeps the starting symmetry unless such an order lowers it. All this is at 0 K, for perfectly ordered crystals, without zero-point energy, spin–orbit coupling or a Hubbard U. VASP gives the energies, forces and stresses, and our own optimiser moves the atoms and the cell, with the stress corrected for the finite cutoff."}, "structure": {"cell": {"a": 13.864, "b": 5.39, "c": 8.95}, "sites": [["Ba", "4c", 0.0784, 0.25, 0.1924], ["V", "4c", 0.2859, 0.25, 0.4369], ["V", "4c", 0.3429, 0.25, 0.0254], ["Se", "4c", 0.101, 0.25, 0.7739], ["O", "4c", 0.2771, 0.25, 0.1833], ["O", "4c", 0.3015, 0.25, 0.6141], ["O", "4c", 0.4567, 0.25, 0.0767], ["O", "4c", 0.4809, 0.25, 0.7398], ["O", "8d", 0.1111, 0.0024, 0.9045], ["O", "8d", 0.1906, 0.0139, 0.417]], "relaxed_in": "vdW-DF3-opt2", "starting_structure": "a measured one from the Crystallography Open Database", "before_relaxation": {"space_group": "Pnma", "cell": {"a": 13.929, "b": 5.379, "c": 8.985}, "sites": [["Ba", "4c", 0.0768, 0.25, 0.1924], ["V", "4c", 0.2851, 0.25, 0.4332], ["V", "4c", 0.3419, 0.25, 0.0232], ["Se", "4c", 0.1009, 0.25, 0.779], ["O", "4c", 0.2772, 0.25, 0.18], ["O", "4c", 0.3011, 0.25, 0.6082], ["O", "4c", 0.4542, 0.25, 0.073], ["O", "4c", 0.4826, 0.25, 0.74], ["O", "8d", 0.1099, 0.0047, 0.9034], ["O", "8d", 0.1913, 0.0127, 0.4135]]}}, "values": {"volume_Å3_per_atom": 13.93, "density_g_per_cm3": 4.43, "formation_energy_eV_per_atom": -2.31, "band_gap_eV": 1.82, "least_direct_gap_eV": 1.89, "magnetic_order": "none"}, "measured": ["Measured at an unlisted temperature: a = 13.929 Å, b = 5.379 Å and c = 8.985 Å (Yeon et al., Inorganic Chemistry, 2011; COD 4327889). The relaxed volume is 0.7% smaller. In the measured cell, the relaxed fractional coordinates put every atom within 0.06 Å of its measured place."], "notes_on_the_results": {"notes": ["Relaxed BaV₂O₅(SeO₃): space group Pnma, 48 atoms in the primitive cell, 13.93 Å³ per atom, 4.43 g/cm³", "Neighbours: Ba has 12 O at 2.67 to 3.24 Å. V1 has 6 O (1 at 1.60, 4 at 1.84 to 1.99 and 1 at 2.27 Å) [VO₆ octahedron, uneven bonds, angles 82 to 101°]. V2 has 4 O (1 at 1.64, 1 at 1.68 and 2 at 1.78 Å) [VO₄ tetrahedron, angles 106 to 114°]. Se has 3 O (1 at 1.67 and 2 at 1.78 Å) [SeO₃ trigonal pyramid]. O1 has 2 V at 1.68 and 2.27 Å (144° apart) and 1 Ba at 2.76 Å. O2 has 1 V at 1.60 Å and 2 Ba at 3.24 Å. O3 has 1 V at 1.64 Å and 1 Ba at 2.67 Å. O4 has 1 Se at 1.67 Å and 2 Ba at 2.85 Å. O5 has 1 Se at 1.78 Å, 1 V at 1.99 Å (Se–O–V 132°) and 2 Ba at 2.94 and 3.08 Å. O6 has 2 V at 1.78 and 1.84 Å (133° apart) and 1 Ba at 2.84 Å. The shortest V–V distance is 3.33 Å and Ba–V 3.61 Å.", "DFT ends in this structure both from the starting structure and from a learned potential's guess.", "Formation energy: −2.310 eV per atom, from bcc Ba (space group Im-3m), bcc V (space group Im-3m), trigonal Se (space group P3_121) and O₂ molecules.", "Magnetism: no moments survive from a start with parallel spins.", "Band gap (vdW-DF3-opt2): 1.82 eV, indirect, from the zone-boundary point k = (0, 0.5, 0.5) to Γ. The least direct gap is 1.89 eV, at Γ. Here k is in the reciprocal axes of the conventional cell."]}, "run_times": {"this_calculation": ["The learned potential PET-OMat, first guess at the structure, which DFT may not use (48 atoms): 17 s on 4 vCPUs (AMD EPYC).", "VASP, vdW-DF3-opt2 single point, 3 runs (48 atoms): from 6.8 min (36 k-points) to 11 min (8 k-points, spin-polarised, light settings) on 32 vCPUs (AMD EPYC), summing to 28 min.", "The learned potential PET-OMat, finite-difference Hessian to precondition DFT's relaxation, 2 runs (48 atoms): 11 to 12 s each on 4 vCPUs (Intel Xeon).", "VASP, vdW-DF3-opt2 relaxation, 2 runs (48 atoms): 18 min (6 k-points, 6 steps) and 24 min (8 k-points, 7 steps) on 32 vCPUs (AMD EPYC).", "VASP, vdW-DF3-opt2 single point with band energies (48 atoms, 16 k-points, bands at 57 k-points): 24 min on 32 vCPUs (AMD EPYC).", "Together these used 50 vCPU-hours."]}}